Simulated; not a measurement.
{"formula": "K3Nb2AsSe11", "space_group": "Cc", "property": "formation and cohesive energy", "units": {"formation energy": "eV per atom", "cohesive energy": "eV per atom"}, "notes": ["The measured volume is a single paper's, mostly at room temperature, and other papers' can differ from it by 1 or 2%.", "These energies are for 0 K, without zero-point motion, and without spin–orbit coupling unless their method names it.", "The starting structure is a measured one from the Crystallography Open Database, with 34 atoms in the primitive cell.", "A method without structure_from relaxed the crystal itself. Its time sums all of its runs on this crystal, with any search of magnetic orders. A method with structure_from starts from that ground state, whose runs its time leaves out, and so does one with relaxed_again_from, which then relaxes the crystal by its own method. Runs on elements and free atoms, which many crystals share, are mostly left out too. Machines differ, so like runs' times can differ severalfold. K-points are counted before symmetry."], "calculated": {"the local density approximation": [{"method": "LDA", "program": "our DFT code", "notes": ["Its PAW files were made for PBE, and in tests two programs' LDA formation energies typically differed by 0.01 eV per atom, and by 0.02 in oxides."], "values": {"formation energy": -0.724}, "volume_above_measured_percent": -8.4, "vCPU_hours": 1.0, "longest_run": "Our DFT code, LDA single point with band energies (34 atoms, 12 k-points, bands at 60 k-points): 1.8 min on 16 vCPUs (Intel Xeon)"}], "GGAs": [{"method": "AM05", "program": "VASP 6.6.1", "values": {"formation energy": -0.723}, "volume_above_measured_percent": 3.6}, {"method": "BLYP", "program": "our DFT code", "caution": "Some of these results are doubtful; see the notes after them.", "values": {"formation energy": -0.762}, "volume_above_measured_percent": 21.6, "vCPU_hours": 1.0, "longest_run": "Our DFT code, BLYP single point with band energies (34 atoms, 12 k-points, bands at 30 k-points): 40 s on 16 vCPUs (AMD EPYC)", "notes_on_the_results": {"notes": ["Its relaxation moved far from the starting structure, so its bonding may differ from the real crystal's."]}}, {"method": "PBE", "program": "VASP 6.6.1", "values": {"formation energy": -0.738}, "volume_above_measured_percent": 7.9}, {"method": "PBE", "program": "our DFT code", "values": {"formation energy": -0.739}, "volume_above_measured_percent": 8.1, "vCPU_hours": 1.2, "longest_run": "Our DFT code, PBE single point with band energies (34 atoms, 12 k-points, bands at 36 k-points): 85 s on 16 vCPUs (Intel Xeon)"}, {"method": "PBEsol", "program": "our DFT code", "values": {"formation energy": -0.72}, "volume_above_measured_percent": -2.2, "vCPU_hours": 1.3, "longest_run": "Our DFT code, PBEsol single point with band energies (34 atoms, 12 k-points, bands at 45 k-points): 86 s on 16 vCPUs (Intel Xeon)"}, {"method": "PBEsol", "program": "VASP 6.6.1", "values": {"formation energy": -0.719}, "volume_above_measured_percent": -2.2}, {"method": "revPBE", "program": "our DFT code", "values": {"formation energy": -0.706}, "volume_above_measured_percent": 19.8, "vCPU_hours": 1.3, "longest_run": "Our DFT code, revPBE single point with band energies (34 atoms, 12 k-points, bands at 45 k-points): 72 s on 16 vCPUs (AMD EPYC)"}, {"method": "RPBE", "program": "our DFT code", "caution": "Some of these results are doubtful; see the notes after them.", "values": {"formation energy": -0.698}, "volume_above_measured_percent": 22.2, "vCPU_hours": 1.2, "longest_run": "Our DFT code, RPBE relaxation (34 atoms, 12 k-points, 9 steps): 55 s on 16 vCPUs (AMD EPYC)", "notes_on_the_results": {"notes": ["Its relaxation moved far from the starting structure, so its bonding may differ from the real crystal's."]}}], "GGAs with dispersion forces": [{"method": "BEEF-vdW", "program": "VASP 6.6.1", "values": {"formation energy": -0.74}, "volume_above_measured_percent": 9.3}, {"method": "optB86b-vdW", "program": "VASP 6.6.1", "values": {"formation energy": -0.742}, "volume_above_measured_percent": -1.2}, {"method": "optB88-vdW", "program": "VASP 6.6.1", "values": {"formation energy": -0.766}, "volume_above_measured_percent": 0.7}, {"method": "PBE+D3", "program": "our DFT code", "values": {"formation energy": -0.715}, "volume_above_measured_percent": -3.5, "vCPU_hours": 0.94, "longest_run": "Our DFT code, PBE+D3 single point with band energies (34 atoms, 12 k-points, bands at 60 k-points): 54 s on 16 vCPUs (AMD EPYC)"}, {"method": "rev-vdW-DF2", "program": "VASP 6.6.1", "values": {"formation energy": -0.732}, "volume_above_measured_percent": -0.8}, {"method": "revPBE+D3", "program": "our DFT code", "values": {"formation energy": -0.693}, "volume_above_measured_percent": -5.8, "vCPU_hours": 1.3, "longest_run": "Our DFT code, revPBE+D3 single point with band energies (34 atoms, 12 k-points, bands at 60 k-points): 1.7 min on 16 vCPUs (Intel Xeon)"}, {"method": "rVV10", "program": "VASP 6.6.1", "values": {"formation energy": -0.71}, "volume_above_measured_percent": 2.0}, {"method": "vdW-DF-cx", "program": "VASP 6.6.1", "values": {"formation energy": -0.728}, "volume_above_measured_percent": -2.1}, {"method": "vdW-DF2", "program": "VASP 6.6.1", "values": {"formation energy": -0.762}, "volume_above_measured_percent": 12.1}, {"method": "vdW-DF3-opt2", "program": "VASP 6.6.1", "values": {"formation energy": -0.73}, "volume_above_measured_percent": -2.1}], "meta-GGAs": [{"method": "LAK", "program": "VASP 6.6.1", "values": {"formation energy": -0.836}, "volume_above_measured_percent": 7.3}, {"method": "MS2", "program": "VASP 6.6.1", "values": {"formation energy": -0.785}, "volume_above_measured_percent": 3.1}, {"method": "revTPSS", "program": "VASP 6.6.1", "notes": ["In our tests this functional took one or more elements, which it isn't run on, to energies that seem too low by over 0.1 eV per atom. A compound could do the same."], "values": {"formation energy": -0.777}, "volume_above_measured_percent": 3.1}, {"method": "r²SCAN", "program": "our DFT code", "values": {"formation energy": -0.862, "cohesive energy": 3.57}, "volume_above_measured_percent": 4.2, "vCPU_hours": 1.3, "longest_run": "Our DFT code, r²SCAN single point (34 atoms, 45 k-points): 61 s on 16 vCPUs (Intel Xeon)", "notes_on_the_results": {"notes": ["Its formation energy is from bcc K (space group Im-3m), bcc Nb (space group Im-3m), black As (space group Cmce, not its usual form) and trigonal Se (space group P3_121)."]}}, {"method": "r²SCAN", "program": "VASP 6.6.1", "values": {"formation energy": -0.864, "cohesive energy": 3.57}, "volume_above_measured_percent": 4.0, "notes_on_the_results": {"notes": ["Its formation energy is from bcc K (space group Im-3m), bcc Nb (space group Im-3m), black As (space group Cmce, not its usual form) and trigonal Se (space group P3_121)."]}}, {"method": "r²SCAN", "program": "ABINIT 10.8.3", "values": {"formation energy": -0.863}, "volume_above_measured_percent": 4.1, "notes_on_the_results": {"notes": ["Its formation energy is from bcc K (space group Im-3m), bcc Nb (space group Im-3m), black As (space group Cmce, not its usual form) and trigonal Se (space group P3_121)."]}}, {"method": "r²SCAN+D3", "program": "our DFT code", "values": {"formation energy": -0.856}, "volume_above_measured_percent": -0.8, "vCPU_hours": 1.2, "longest_run": "Our DFT code, r²SCAN+D3 single point with band energies (34 atoms, 12 k-points, bands at 60 k-points): 64 s on 16 vCPUs (AMD EPYC)"}, {"method": "r²SCAN+D4", "program": "our DFT code", "values": {"formation energy": -0.853}, "volume_above_measured_percent": 1.0, "vCPU_hours": 2.4, "longest_run": "Our DFT code, r²SCAN+D4 single point with band energies (34 atoms, 12 k-points, bands at 50 k-points): 2.2 min on 16 vCPUs (Intel Xeon)"}, {"method": "r²SCAN+rVV10", "program": "our DFT code", "values": {"formation energy": -0.853, "cohesive energy": 3.74}, "volume_above_measured_percent": -0.5, "vCPU_hours": 1.4, "longest_run": "Our DFT code, r²SCAN+rVV10 single point with band energies (34 atoms, 12 k-points, bands at 60 k-points): 1.7 min on 16 vCPUs (Intel Xeon)"}, {"method": "r²SCAN-L", "program": "VASP 6.6.1", "notes": ["In our tests this functional took one or more elements, which it isn't run on, to energies that seem too low by over 0.1 eV per atom. A compound could do the same."], "values": {"formation energy": -0.829}, "volume_above_measured_percent": 3.4}, {"method": "SCAN", "program": "VASP 6.6.1", "values": {"formation energy": -0.837}, "volume_above_measured_percent": 2.4}], "hybrid functionals": [{"method": "B3LYP", "program": "our DFT code", "caution": "Some of these results are doubtful; see the notes after them.", "values": {"formation energy": -0.85}, "volume_above_measured_percent": 16.7, "vCPU_hours": 6.2, "longest_run": "Our DFT code, B3LYP relaxation (34 atoms, 9 k-points, 11 steps): 5.2 min on 32 vCPUs (Intel Xeon)", "notes_on_the_results": {"notes": ["Its relaxation moved far from the starting structure, so its bonding may differ from the real crystal's."]}}, {"method": "HSE06", "program": "our DFT code", "values": {"formation energy": -0.823}, "volume_above_measured_percent": 6.6, "vCPU_hours": 3.9, "longest_run": "Our DFT code, HSE06 relaxation (34 atoms, 9 k-points, 10 steps): 2.7 min on 32 vCPUs (AMD EPYC)"}, {"method": "HSE06", "program": "VASP 6.6.1", "values": {"formation energy": -0.838}, "volume_above_measured_percent": 4.9}, {"method": "HSE06+D3", "program": "our DFT code", "values": {"formation energy": -0.816}, "volume_above_measured_percent": -7.0, "vCPU_hours": 3.7, "longest_run": "Our DFT code, HSE06 single point with band energies (34 atoms, 12 k-points, bands at 5 k-points): 2.2 min on 32 vCPUs (AMD EPYC)"}, {"method": "HSEsol", "program": "our DFT code", "values": {"formation energy": -0.831}, "volume_above_measured_percent": -0.7, "vCPU_hours": 21, "longest_run": "Our DFT code, HSEsol relaxation (34 atoms, 9 k-points, 9 steps): 31 min on 32 vCPUs (AMD EPYC)"}, {"method": "PBE0", "program": "our DFT code", "values": {"formation energy": -0.835}, "volume_above_measured_percent": 6.4, "vCPU_hours": 5.2, "longest_run": "Our DFT code, PBE0 relaxation (34 atoms, 9 k-points, 10 steps): 5.3 min on 32 vCPUs (Intel Xeon)"}, {"method": "r²SCAN0", "program": "our DFT code", "values": {"formation energy": -0.912}, "volume_above_measured_percent": 3.8, "vCPU_hours": 4.0, "longest_run": "Our DFT code, r²SCAN single point with band energies (34 atoms, 12 k-points, bands at 54 k-points): 2.3 min on 16 vCPUs (Intel Xeon)"}, {"method": "r²SCANh", "program": "our DFT code", "values": {"formation energy": -0.883}, "volume_above_measured_percent": 4.0, "vCPU_hours": 4.1, "longest_run": "Our DFT code, r²SCANh relaxation (34 atoms, 9 k-points, 7 steps): 2.5 min on 32 vCPUs (Intel Xeon)"}]}, "without_a_value": [{"methods": ["OFR2 in VASP"], "why": "Our set-up doesn't run it."}]}